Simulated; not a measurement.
{"material": "Ba₀.₅Ca₀.₅SnO₃/LaScO₃ on Ba₀.₅Ca₀.₅SnO₃(001)", "family": "junctions of perovskite oxides", "design": {"substrate": "Ba0.5Ca0.5SnO3", "face": "001", "first": "Ba0.5Ca0.5SnO3", "second": "LaScO3"}, "junction": "Ba₀.₅Ca₀.₅SnO₃/LaScO₃ on Ba₀.₅Ca₀.₅SnO₃(001)", "structure": "perovskite", "substrate": "Ba₀.₅Ca₀.₅SnO₃", "face": "(001)", "method": {"program": "dft", "version": "0.2.0 for most permittivities and relaxations of superlattices", "settings": "PAW at 520 eV. Each layer is relaxed in r²SCAN as a strained bulk crystal. Its band edges are those of a dielectric-dependent hybrid, which is PBE0 with its share of exact exchange set once to the inverse of the layer's electronic permittivity in r²SCAN. r²SCAN adds the shifts from a finer k-mesh and from spin–orbit coupling. The potentials at the atoms of an r²SCAN superlattice line up the two layers, whose middles are held while the interfaces relax, and the barriers are the mean of its two interfaces'."}, "check_against_measurements": {"summary": "The barrier for holes was compared with five measured junctions (Schafranek et al., 2011; Treske et al., 2015; Baniecki et al., 2017; Kim et al., 2019; Hoffmann et al., 2026), which are too few for a verdict. Two of the five are photoemission values that their authors think 0.3 and 0.4 eV too small, and two more junctions were left out since laboratories disagree. Its mean error was 0.58 eV in a value, more than the measured values' mean size of 0.34 eV, and 0.43 eV in a change between two junctions, which beats predicting no change (0.73 eV) only through one of the five. Two barriers calculated as 1.1 eV were measured as 0.16 and 0.30 eV, and one calculated as −0.54 eV as 0.15 eV. HSE06, which hadn't been chosen beforehand, did better on the same five, with 0.37 eV in a value and 0.16 eV in a change. The barrier for electrons did worse than predicting no change, with a mean error of 1.2 eV on six junctions, whose values were derived from valence offsets and gaps, or from tunnelling fits that their authors call underestimates (Kim et al., 2017 and 2019; Cho et al., 2021). Alloys and the gaps are unchecked.", "properties": {"barrier for holes": {"bar": "missed, with too few cases, an error in a change of 0.43 eV, against a bar of 0.35 and 0.73 for predicting no change, and an error in a value of 0.58 eV, against a bar of 0.17", "least_change_taken_as_resolved": "0.75 eV"}}, "failed": {"barrier for electrons": "an error in a change of 0.83 eV, against a bar of 0.13 and 0.27 for predicting no change"}}, "warnings": "An alloy is one small ordered cell, the interfaces are undoped, and the atoms don't vibrate. Whether a layer could be grown, or would relax its strain, separate or take another structure, is untested. Each bulk layer keeps a centre of inversion, so a ferroelectric is calculated unpolarised. The superlattice's free planes can polarise. In five junctions with a titanate, barring their moves in the plane changed the r²SCAN line-up by up to 0.05 eV. Relaxed in the DFT code's r²SCAN, eleven alloys' lattice constants lay from 0.1% below to 0.8% above the interpolated ones, so an alloy's strains can be out by that much. Two B cations in equal amounts are in rock-salt order, whose gap may be far from a random alloy's. The layers share an AO plane at one interface and a BO₂ plane at the other, and the barriers are the mean of the two. Those planes leave no charge even where the cations' valences differ, so any electron gas is left out.", "definitions": "The barrier for electrons is the second layer's conduction edge less the first's, and that for holes is the first's valence edge less the second's. Of the four methods, the last is the result, and the only one that the check against measurements speaks of. The substrate only sets the lattice in the plane. Strain is positive under tension, against a lattice that in an alloy is interpolated linearly between calculated ones.", "barriers_from_the_first_layer_into_the_second_eV": {"r²SCAN": {"electrons": 2.414, "holes": -0.43}, "HSE06": {"electrons": 2.951, "holes": -0.536}, "dielectric-dependent hybrid": {"electrons": 2.861, "holes": -0.684}, "that hybrid with spin–orbit coupling": {"electrons": 2.864, "holes": -0.692}}, "calculated_alignment": "staggered (type II)", "layers": [{"material": "Ba₀.₅Ca₀.₅SnO₃", "is_an_ordered_model_of_an_alloy": true, "strains_along_the_cell_vectors_in_the_plane_percent": [0.0, 0.0], "principal_strains_in_the_plane_percent": [0.0, 0.0], "strain_along_the_growth_percent": 0.81, "mean_bonds_A": {"Sn–O": 2.065}, "mean_B_O_B_angles_degrees": {"in the plane": 159.3, "across the plane": 157.4}, "electronic_permittivity_r2scan": 4.14, "share_of_exact_exchange": 0.241, "orbitals_of_the_edges_r2scan": {"valence": {"O 2p": 0.985, "Ba 5p": 0.012}, "conduction": {"O 2s": 0.235, "O 2p": 0.198, "Sn 5s": 0.473, "Ba 5s": 0.005, "Ba 6s": 0.048, "Ca 4s": 0.038}}, "gap_eV": {"r²SCAN": 2.462, "HSE06": 3.368, "dielectric-dependent hybrid": 4.002, "that hybrid with spin–orbit coupling": 4.005}, "structure_before_relaxing_A": {"symbols": ["O", "O", "O", "O", "O", "O", "O", "O", "O", "O", "O", "O", "Sn", "Sn", "Sn", "Sn", "Ba", "Ca", "Ba", "Ca"], "cell": [[5.717, 0.0, 0.0], [0.0, 5.717, 0.0], [0.0, 0.0, 8.086]], "positions": [[1.286325, 1.572175, -0.202126], [4.144825, 1.286325, 0.202126], [1.572175, 4.430675, -0.202126], [4.430675, 4.144825, 0.202126], [0.285883, 0.0, 2.0215], [2.572617, 2.8585, 2.0215], [1.286325, 1.572175, 4.245126], [4.144825, 1.286325, 3.840874], [1.572175, 4.430675, 4.245126], [4.430675, 4.144825, 3.840874], [-0.285883, 0.0, 6.0645], [3.144383, 2.8585, 6.0645], [0.0, 0.0, 0.0], [2.8585, 2.8585, 0.0], [0.0, 0.0, 4.043], [2.8585, 2.8585, 4.043], [2.8585, 0.0, 2.0215], [0.0, 2.8585, 2.0215], [2.8585, 0.0, 6.0645], [0.0, 2.8585, 6.0645]]}, "structure_after_relaxing_A": {"symbols": ["O", "O", "O", "O", "O", "O", "O", "O", "O", "O", "O", "O", "Sn", "Sn", "Sn", "Sn", "Ba", "Ca", "Ba", "Ca"], "cell": [[5.717, 0.0, 0.0], [0.0, 5.717, 0.0], [0.0, 0.0, 8.15131]], "positions": [[1.188573, 1.669909, 7.783559], [4.117809, 1.259318, 0.001447], [1.599191, 4.457682, 8.149864], [4.528427, 4.047091, 0.367752], [0.172769, 0.368871, 2.037828], [2.488313, 2.687357, 2.037828], [1.188573, 1.669909, 4.443407], [4.117809, 1.259318, 4.074209], [1.599191, 4.457682, 4.077102], [4.528427, 4.047091, 3.707904], [5.544231, -0.368871, 6.113483], [3.228687, 3.029643, 6.113483], [-0.0, 0.0, -0.0], [2.8585, 2.8585, -0.0], [-0.0, 0.0, 4.075655], [2.8585, 2.8585, 4.075655], [2.915567, -0.057681, 2.037828], [0.082565, 2.774778, 2.037828], [2.801433, 0.057681, 6.113483], [-0.082565, 2.942222, 6.113483]]}}, {"material": "LaScO₃", "is_an_ordered_model_of_an_alloy": false, "strains_along_the_cell_vectors_in_the_plane_percent": [-0.28, -0.28], "principal_strains_in_the_plane_percent": [-0.28, -0.28], "strain_along_the_growth_percent": 0.11, "mean_bonds_A": {"Sc–O": 2.101}, "mean_B_O_B_angles_degrees": {"in the plane": 149.2, "across the plane": 147.9}, "electronic_permittivity_r2scan": 4.64, "share_of_exact_exchange": 0.216, "orbitals_of_the_edges_r2scan": {"valence": {"O 2p": 0.96, "La 5p": 0.011, "La 5d": 0.019, "La 4f": 0.006}, "conduction": {"O 2p": 0.022, "Sc 3d": 0.63, "La 5d": 0.1, "La 4f": 0.247}}, "gap_eV": {"r²SCAN": 4.445, "HSE06": 5.783, "dielectric-dependent hybrid": 6.179, "that hybrid with spin–orbit coupling": 6.177}, "structure_before_relaxing_A": {"symbols": ["O", "O", "O", "O", "O", "O", "O", "O", "O", "O", "O", "O", "Sc", "Sc", "Sc", "Sc", "La", "La", "La", "La"], "cell": [[5.717, 0.0, 0.0], [0.0, 5.717, 0.0], [0.0, 0.0, 8.120606]], "positions": [[1.286325, 1.572175, -0.203032], [4.144825, 1.286325, 0.203032], [1.572175, 4.430675, -0.203032], [4.430675, 4.144825, 0.203032], [0.285826, 0.0, 2.030151], [2.572674, 2.8585, 2.030151], [1.286325, 1.572175, 4.263335], [4.144825, 1.286325, 3.857271], [1.572175, 4.430675, 4.263335], [4.430675, 4.144825, 3.857271], [-0.285826, 0.0, 6.090454], [3.144326, 2.8585, 6.090454], [0.0, 0.0, 0.0], [2.8585, 2.8585, 0.0], [0.0, 0.0, 4.060303], [2.8585, 2.8585, 4.060303], [2.8585, 0.0, 2.030151], [0.0, 2.8585, 2.030151], [2.8585, 0.0, 6.090454], [0.0, 2.8585, 6.090454]]}, "structure_after_relaxing_A": {"symbols": ["O", "O", "O", "O", "O", "O", "O", "O", "O", "O", "O", "O", "Sc", "Sc", "Sc", "Sc", "La", "La", "La", "La"], "cell": [[5.717, 0.0, 0.0], [0.0, 5.717, 0.0], [0.0, 0.0, 8.116305]], "positions": [[1.177457, 1.687109, 7.692404], [4.035957, 1.171391, 0.423901], [1.681043, 4.545609, 7.692404], [4.539543, 4.029891, 0.423901], [0.558546, 0.171115, 2.029076], [2.299954, 3.029615, 2.029076], [1.177457, 1.687109, 4.482054], [4.035957, 1.171391, 3.634252], [1.681043, 4.545609, 4.482054], [4.539543, 4.029891, 3.634252], [5.158454, -0.171115, 6.087229], [3.417046, 2.687385, 6.087229], [0.0, -0.0, -0.0], [2.8585, 2.8585, -0.0], [-0.0, -0.0, 4.058153], [2.8585, 2.8585, 4.058153], [2.914246, -0.226996, 2.029076], [-0.055746, 2.631504, 2.029076], [2.802754, 0.226996, 6.087229], [0.055746, 3.085496, 6.087229]]}}], "superlattice": {"thicknesses_A": {"Ba₀.₅Ca₀.₅SnO₃": 22.4, "LaScO₃": 26.4}, "atoms_held": [1, 3, 6, 8, 11, 14, 17, 20, 23, 26, 29, 31, 34, 36, 39, 42, 45, 48, 51, 53, 56, 59, 63, 66, 70, 73, 76, 79, 82, 85, 89, 92, 95, 98, 102, 105, 108, 111, 115, 118], "structure_before_relaxing_A": {"symbols": ["O", "O", "O", "O", "O", "O", "O", "O", "O", "O", "O", "O", "O", "O", "O", "O", "O", "O", "O", "O", "O", "O", "O", "O", "O", "O", "O", "O", "O", "O", "O", "O", "O", "Sn", "Sn", "Sn", "Sn", "Sn", "Sn", "Sn", "Sn", "Sn", "Sn", "Sn", "Ba", "Ba", "Ba", "Ca", "Ca", "Ca", "Ba", "Ba", "Ca", "Ca", "Ca", "O", "O", "O", "O", "O", "O", "O", "O", "O", "O", "O", "O", "O", "O", "O", "O", "O", "O", "O", "O", "O", "O", "O", "O", "O", "O", "O", "O", "O", "O", "O", "O", "O", "O", "O", "O", "O", "O", "O", "Sc", "Sc", "Sc", "Sc", "Sc", "Sc", "Sc", "Sc", "Sc", "Sc", "Sc", "Sc", "Sc", "La", "La", "La", "La", "La", "La", "La", "La", "La", "La", "La", "La", "La"], "cell": [[5.717, 0.0, 0.0], [0.0, 5.717, 0.0], [0.0, 0.0, 48.794094]], "positions": [[1.188573, 1.669909, 48.426342], [1.188573, 1.669909, 7.783559], [1.188573, 1.669909, 15.934869], [4.117809, 1.259318, 8.152757], [4.117809, 1.259318, 16.304067], [1.599191, 4.457682, 48.792647], [1.599191, 4.457682, 8.149864], [1.599191, 4.457682, 16.301174], [4.528427, 4.047091, 8.519062], [4.528427, 4.047091, 16.670372], [0.172769, 0.368871, 2.037828], [0.172769, 0.368871, 10.189138], [0.172769, 0.368871, 18.340448], [2.488313, 2.687357, 2.037828], [2.488313, 2.687357, 10.189138], [2.488313, 2.687357, 18.340448], [1.188573, 1.669909, 4.443407], [1.188573, 1.669909, 12.594717], [1.188573, 1.669909, 20.746027], [4.117809, 1.259318, 4.074209], [4.117809, 1.259318, 12.225519], [4.117809, 1.259318, 20.376829], [1.599191, 4.457682, 4.077102], [1.599191, 4.457682, 12.228412], [1.599191, 4.457682, 20.379722], [4.528427, 4.047091, 3.707904], [4.528427, 4.047091, 11.859214], [4.528427, 4.047091, 20.010524], [5.544231, 5.348129, 6.113483], [5.544231, 5.348129, 14.264793], [3.228687, 3.029643, 6.113483], [3.228687, 3.029643, 14.264793], [3.228687, 3.029643, 22.416103], [-0.0, -0.0, -0.0], [-0.0, -0.0, 8.15131], [-0.0, -0.0, 16.30262], [2.8585, 2.8585, 8.15131], [2.8585, 2.8585, 16.30262], [-0.0, -0.0, 4.075655], [-0.0, -0.0, 12.226965], [-0.0, -0.0, 20.378275], [2.8585, 2.8585, 4.075655], [2.8585, 2.8585, 12.226965], [2.8585, 2.8585, 20.378275], [2.915567, 5.659319, 2.037828], [2.915567, 5.659319, 10.189138], [2.915567, 5.659319, 18.340448], [0.082565, 2.774778, 2.037828], [0.082565, 2.774778, 10.189138], [0.082565, 2.774778, 18.340448], [2.801433, 0.057681, 6.113483], [2.801433, 0.057681, 14.264793], [5.634435, 2.942222, 6.113483], [5.634435, 2.942222, 14.264793], [5.634435, 2.942222, 22.416103], [1.177457, 1.687109, 24.021278], [1.177457, 1.687109, 32.137583], [1.177457, 1.687109, 40.253888], [4.035957, 1.171391, 24.86908], [4.035957, 1.171391, 32.985385], [4.035957, 1.171391, 41.10169], [4.035957, 1.171391, 0.423901], [1.681043, 4.545609, 24.021278], [1.681043, 4.545609, 32.137583], [1.681043, 4.545609, 40.253888], [4.539543, 4.029891, 24.86908], [4.539543, 4.029891, 32.985385], [4.539543, 4.029891, 41.10169], [4.539543, 4.029891, 0.423901], [0.558546, 0.171115, 26.474255], [0.558546, 0.171115, 34.59056], [0.558546, 0.171115, 42.706865], [2.299954, 3.029615, 26.474255], [2.299954, 3.029615, 34.59056], [2.299954, 3.029615, 42.706865], [1.177457, 1.687109, 28.927233], [1.177457, 1.687109, 37.043538], [1.177457, 1.687109, 45.159843], [4.035957, 1.171391, 28.079431], [4.035957, 1.171391, 36.195736], [4.035957, 1.171391, 44.312041], [1.681043, 4.545609, 28.927233], [1.681043, 4.545609, 37.043538], [1.681043, 4.545609, 45.159843], [4.539543, 4.029891, 28.079431], [4.539543, 4.029891, 36.195736], [4.539543, 4.029891, 44.312041], [5.158454, 5.545885, 22.416103], [5.158454, 5.545885, 30.532408], [5.158454, 5.545885, 38.648713], [5.158454, 5.545885, 46.765018], [3.417046, 2.687385, 30.532408], [3.417046, 2.687385, 38.648713], [3.417046, 2.687385, 46.765018], [-0.0, -0.0, 24.445179], [-0.0, -0.0, 32.561484], [-0.0, -0.0, 40.677789], [2.8585, 2.8585, 24.445179], [2.8585, 2.8585, 32.561484], [2.8585, 2.8585, 40.677789], [2.8585, 2.8585, -0.0], [-0.0, -0.0, 28.503332], [-0.0, -0.0, 36.619637], [-0.0, -0.0, 44.735942], [2.8585, 2.8585, 28.503332], [2.8585, 2.8585, 36.619637], [2.8585, 2.8585, 44.735942], [2.914246, 5.490004, 26.474255], [2.914246, 5.490004, 34.59056], [2.914246, 5.490004, 42.706865], [5.661254, 2.631504, 26.474255], [5.661254, 2.631504, 34.59056], [5.661254, 2.631504, 42.706865], [2.802754, 0.226996, 22.416103], [2.802754, 0.226996, 30.532408], [2.802754, 0.226996, 38.648713], [2.802754, 0.226996, 46.765018], [0.055746, 3.085496, 30.532408], [0.055746, 3.085496, 38.648713], [0.055746, 3.085496, 46.765018]]}, "structure_after_relaxing_A": {"symbols": ["O", "O", "O", "O", "O", "O", "O", "O", "O", "O", "O", "O", "O", "O", "O", "O", "O", "O", "O", "O", "O", "O", "O", "O", "O", "O", "O", "O", "O", "O", "O", "O", "O", "Sn", "Sn", "Sn", "Sn", "Sn", "Sn", "Sn", "Sn", "Sn", "Sn", "Sn", "Ba", "Ba", "Ba", "Ca", "Ca", "Ca", "Ba", "Ba", "Ca", "Ca", "Ca", "O", "O", "O", "O", "O", "O", "O", "O", "O", "O", "O", "O", "O", "O", "O", "O", "O", "O", "O", "O", "O", "O", "O", "O", "O", "O", "O", "O", "O", "O", "O", "O", "O", "O", "O", "O", "O", "O", "O", "Sc", "Sc", "Sc", "Sc", "Sc", "Sc", "Sc", "Sc", "Sc", "Sc", "Sc", "Sc", "Sc", "La", "La", "La", "La", "La", "La", "La", "La", "La", "La", "La", "La", "La"], "cell": [[5.717, 0.0, 0.0], [0.0, 5.717, 0.0], [0.0, 0.0, 48.794094]], "positions": [[1.271741, 1.554056, 48.346585], [1.188573, 1.669909, 7.783559], [1.17296, 1.658768, 15.954341], [4.117809, 1.259318, 8.152757], [4.122007, 1.264283, 16.390965], [1.661454, 4.49227, 48.410669], [1.599191, 4.457682, 8.149864], [1.584647, 4.43763, 16.245264], [4.528427, 4.047091, 8.519062], [4.509918, 4.036926, 16.647442], [0.245515, 0.317817, 2.04639], [0.172769, 0.368871, 10.189138], [0.239052, 0.29634, 18.351852], [2.430483, 2.759748, 2.05742], [2.488313, 2.687357, 10.189138], [2.415907, 2.759753, 18.370574], [1.148071, 1.678157, 4.460344], [1.188573, 1.669909, 12.594717], [1.267335, 1.59749, 20.827336], [4.106898, 1.261038, 3.981678], [4.117809, 1.259318, 12.225519], [4.070473, 1.158703, 20.268244], [1.580595, 4.460805, 4.146708], [1.599191, 4.457682, 12.228412], [1.708948, 4.503652, 20.713991], [4.50752, 4.05388, 3.739389], [4.528427, 4.047091, 11.859214], [4.624795, 3.968274, 19.918604], [5.514087, 5.365755, 6.124626], [5.544231, 5.348129, 14.264793], [3.232668, 3.0016, 6.109925], [3.228687, 3.029643, 14.264793], [3.408196, 2.798397, 22.380684], [0.010718, -0.029043, 0.0092], [0.0, 0.0, 8.15131], [-0.00553, -0.026369, 16.308934], [2.8585, 2.8585, 8.15131], [2.83885, 2.850346, 16.312491], [-0.010713, -0.008254, 4.085028], [0.0, 0.0, 12.226965], [0.006291, -0.027603, 20.40461], [2.827485, 2.856203, 4.068212], [2.8585, 2.8585, 12.226965], [2.92666, 2.852207, 20.403938], [2.906882, 5.61947, 1.997122], [2.915567, 5.659319, 10.189138], [2.894713, 5.611694, 18.368685], [0.04129, 2.713463, 2.179215], [0.082565, 2.774778, 10.189138], [0.0265, 2.687337, 18.241515], [2.802747, 0.065923, 6.103857], [2.801433, 0.057681, 14.264793], [5.635099, 2.96263, 6.127147], [5.634435, 2.942222, 14.264793], [5.781558, 3.055897, 22.444954], [1.177653, 1.702281, 23.980533], [1.177457, 1.687109, 32.137583], [1.179075, 1.685186, 40.253469], [4.011463, 1.143418, 24.745835], [4.035957, 1.171391, 32.985385], [4.041312, 1.169659, 41.109767], [4.097419, 1.157595, 0.048532], [1.750883, 4.604799, 24.098457], [1.681043, 4.545609, 32.137583], [1.684488, 4.544632, 40.260103], [4.544772, 4.043027, 24.871894], [4.539543, 4.029891, 32.985385], [4.543058, 4.027483, 41.104516], [4.674414, 3.956718, 0.385415], [0.551866, 0.187791, 26.450515], [0.558546, 0.171115, 34.59056], [0.558324, 0.17164, 42.70454], [2.315996, 3.013185, 26.455228], [2.299954, 3.029615, 34.59056], [2.305847, 3.014863, 42.700483], [1.191429, 1.682982, 28.925756], [1.177457, 1.687109, 37.043538], [1.175388, 1.675184, 45.166293], [4.047306, 1.175413, 28.05565], [4.035957, 1.171391, 36.195736], [4.027144, 1.140318, 44.371676], [1.68925, 4.54578, 28.907087], [1.681043, 4.545609, 37.043538], [1.70698, 4.553304, 45.104168], [4.551679, 4.029147, 28.062106], [4.539543, 4.029891, 36.195736], [4.552301, 4.012731, 44.303785], [5.253961, 5.428887, 22.368882], [5.162356, 5.545913, 30.523805], [5.158454, 5.545885, 38.648713], [5.239038, 5.480821, 46.765478], [3.422011, 2.686717, 30.526563], [3.417046, 2.687385, 38.648713], [3.371628, 2.779119, 46.749492], [0.035921, -0.010459, 24.423048], [0.0, 0.0, 32.561484], [0.001723, -0.001862, 40.672772], [2.847295, 2.876742, 24.420721], [2.8585, 2.8585, 32.561484], [2.862366, 2.855044, 40.675045], [2.931428, 2.844403, 0.030496], [0.005514, 0.004623, 28.486413], [0.0, 0.0, 36.619637], [0.02333, -0.030556, 44.717509], [2.870464, 2.856352, 28.488253], [2.8585, 2.8585, 36.619637], [2.854234, 2.859538, 44.733751], [2.926344, 5.485733, 26.445037], [2.914246, 5.490004, 34.59056], [2.920267, 5.480095, 42.709908], [5.67311, 2.64125, 26.434079], [5.661254, 2.631504, 34.59056], [5.669544, 2.625133, 42.703175], [2.842184, 0.238956, 22.51934], [2.802813, 0.225826, 30.521038], [2.802754, 0.226996, 38.648713], [2.828361, 0.22165, 46.722995], [0.061462, 3.085249, 30.517943], [0.055746, 3.085496, 38.648713], [0.034242, 3.009041, 46.805149]]}}, "run_times": ["r²SCAN relaxation of a strained layer in the DFT code, 4 runs (20 atoms): 62 to 105 s each on 16 vCPUs (AMD EPYC, Intel Xeon).", "r²SCAN bands and permittivity of a strained layer in the DFT code, 2 runs (20 atoms): 106 to 231 s each on 16 vCPUs (AMD EPYC, Intel Xeon).", "r²SCAN, HSE06, dielectric-dependent hybrid and spin–orbit levels of a strained layer in the DFT code, 2 runs (20 atoms): 137 to 378 s each on 16 vCPUs (AMD EPYC, Intel Xeon).", "r²SCAN relaxation of the superlattice (120 atoms): 310 s on 16 vCPUs (Intel Xeon)."]}